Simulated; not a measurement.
{"title": "On SnF₄(001), one Sn atom takes 2 HCOO in exchange for the surface's halide", "sort": "ligand exchange", "process": "A model of a step in thermal atomic layer etching. Materials and reagents are varied systematically, so this pair needn't be a known or workable etch.", "surface": "SnF₄(001). The reacting atom is one of the top Sn atoms, chosen for its low coordination. It starts with 6 F as neighbours, of which 2 F are terminal.", "notation": "Each energy is that of its equation's right side less the left, so it's negative where energy is released. What isn't in square brackets is a gas.", "series": [{"series": "On fluorides and fluorinated surfaces, a metal atom takes 2 HCOO in exchange for the surface's halide", "what_changes": "the surface", "here": "SnF₄(001)"}, {"series": "On SnF₄(001), one Sn atom takes 2 of an anionic ligand in exchange for the surface's halide", "what_changes": "the ligand", "here": "HCOO"}, {"series": "On SnF₄(001), one Sn atom takes one HCOO after another", "what_changes": "their number", "here": 2}], "method": {"slab": "The slab was cut from the crystal, at r²SCAN+rVV10's lattice, as a stoichiometric and nonpolar one whose ending the learned potential PET-MAD chose. Both its sides were relaxed in r²SCAN+rVV10 before its lowest atoms were held. For this record DFT relaxed all but the 40 held atoms of the slab's 150 (Sn₃₀F₁₂₀), in a periodic cell of 12.84 by 12.84 Å at 90° (1.65 nm²) that is 30 Å high.", "dft": "Plane-wave PAW DFT in our DFT code, with a cutoff of 570 eV (around which the plane waves fade out), the Γ point alone, Gaussian smearing of 0.02 eV and a dipole correction. Each gas is one molecule in a box, at the same cutoff. Structures were converged on r²SCAN+rVV10's own forces, to 0.03 eV/Å unless a doubt says otherwise, by our optimiser, in which a learned potential only chooses the next point. Each energy is then a single point with a search for lower electronic states, magnetic ones included. The values in HSE06-D3(BJ), rev-vdW-DF2, RPBE and ωB97M-V are such single points on r²SCAN+rVV10's structures, and not those methods' own minima or saddles. RPBE has no dispersion term, so can put a state that dispersion binds, as it does a large adsorbed molecule, far too high.", "search": "Each changed surface was searched with the potential PET-MAD-S 1.6, learned from r²SCAN without spin, with D3(BJ) added, in 144 to 528 relaxations from random starts, short hot dynamics, ligands placed anew and hops of anions. Only forms in which every ligand is whole and bonded to the reacting atom, and no other metal atom has moved by over 1.6 Å, were counted. Those counts include a deeper search, from new starts and with more moves of anions, for the surface with 2 HCOO on its Sn atom and 2 F fewer and the surface without its Sn atom and 4 F. The vacancy was also searched without the limit on moves, which gained 0.1 eV at most. Molecules' shapes and spins were searched with the learned potential OrbMol-v2. DFT relaxed the lowest one or few of each, and its own lowest is given. A lower form may exist.", "crystal": "The bulk crystal is SnF₄ in the space group I4/mmm, relaxed in r²SCAN+rVV10, with a 6×6×7 mesh of k-points."}, "known_errors": ["This sort missed our check against the temperatures at which chlorosilanes and TiCl₄ begin to etch fluoride powders, which tests only an order. Over 17 cases, the energy of an atom's whole removal from one flat face in r²SCAN+rVV10 put 28 of 38 like pairs (74%) in the measured order, where the mark was 75% and chance gives 50%. Those cases rest on seven slabs, and no other ligand or sort of surface was tested.", "A search with twice the effort and another seed led DFT to a form of one of the changed surfaces over 0.1 eV lower in 11 of 46 repeated cases (by up to 1.33 eV). Those repeats were made without any deeper search. On halides, slabs with 1.5 to 2.1 times the atoms changed 12 cases' energies by 0.076 eV on average (2.1% of their mean size), and by at most 0.22. VASP, on the same structures and where it found the same total moments, changed 26 cases' energies by 0.035 eV on average (1.3% of their mean size), and by at most 0.18. A finer k-mesh changed 24 cases' energies by 0.007 eV on average (0.2% of their mean size), and by at most 0.08.", "With two or more ligands on the atom, one search alone can miss a far lower form. ", "Molecules and crystals passed our check of the changes between like cases, against measured or tabulated enthalpies, which include the vibrations that these energies lack. r²SCAN+rVV10's mean errors, with their shares of the enthalpies' mean size, were 0.17 eV (5%) for 19 sublimations of halides, 0.10 eV (9%) for 13 gaseous dimers and adducts, 0.31 eV (33%) for 9 gas reactions that each exchange two to four F for Cl (half of it from InF₃ alone) and 0.33 eV (35%) for 4 reactions that form gaseous acetylacetonates. In the first two groups its values mostly lie above the enthalpies. On r²SCAN+rVV10's structures the four shares were 4, 8, 50 and 52% in HSE06-D3(BJ); 11, 10, 39 and 46% in rev-vdW-DF2; 43, 42, 41 and 53% in RPBE; 4, 5, 35 and 24% in ωB97M-V.", "Energies are electronic ones, extrapolated to no smearing, with no zero-point, thermal or entropy terms and no spin–orbit coupling. They hold for this slab and coverage, and the slab's size wasn't varied for this case.", "These are differences between minima. No barrier was calculated, nor any decomposition of the ligands, and each gas is the one written molecule, though some would condense or form larger ones."], "values": [{"quantity": "energy to take up the last ligand from its acid", "definition": "[the surface with 1 HCOO on its Sn atom and 1 F fewer] + HCOOH → [the surface with 2 HCOO on its Sn atom and 2 F fewer] + HF", "eV": {"r²SCAN+rVV10": 0.07, "HSE06-D3(BJ)": 0.14, "rev-vdW-DF2": 0.04, "RPBE": 0.41, "ωB97M-V": 0.04}, "agreement": "The 4 methods with dispersion agree on the sign, and span 0.10 eV. RPBE, without dispersion, has the same sign as r²SCAN+rVV10."}, {"quantity": "energy for the atom to leave with its ligands", "definition": "[the surface with 2 HCOO on its Sn atom and 2 F fewer] → [the surface without its Sn atom and 4 F] + SnF₂(HCOO)₂", "eV": {"r²SCAN+rVV10": 3.91, "HSE06-D3(BJ)": 3.34, "rev-vdW-DF2": 2.83, "RPBE": 0.65, "ωB97M-V": 3.77}, "agreement": "The 4 methods with dispersion agree on the sign, and span 1.08 eV, or 28% of r²SCAN+rVV10's value. RPBE, without dispersion, has the same sign as r²SCAN+rVV10."}, {"quantity": "energy for the atom to leave as its plain halide", "definition": "[the starting surface] → [the surface without its Sn atom and 4 F] + SnF₄", "eV": {"r²SCAN+rVV10": 4.56, "HSE06-D3(BJ)": 4.04, "rev-vdW-DF2": 3.28, "RPBE": 1.47, "ωB97M-V": 4.3}, "agreement": "The 4 methods with dispersion agree on the sign, and span 1.28 eV, or 28% of r²SCAN+rVV10's value. RPBE, without dispersion, has the same sign as r²SCAN+rVV10."}, {"quantity": "energy of the whole removal from this site", "definition": "[the starting surface] + 2 HCOOH → [the surface without its Sn atom and 4 F] + SnF₂(HCOO)₂ + 2 HF", "eV": {"r²SCAN+rVV10": 3.98, "HSE06-D3(BJ)": 3.6, "rev-vdW-DF2": 2.82, "RPBE": 1.36, "ωB97M-V": 3.81}, "agreement": "The 4 methods with dispersion agree on the sign, and span 1.16 eV, or 29% of r²SCAN+rVV10's value. RPBE, without dispersion, has the same sign as r²SCAN+rVV10."}, {"quantity": "energy of the whole removal from the bulk crystal", "definition": "[one Sn atom's share of the bulk crystal] + 2 HCOOH → SnF₂(HCOO)₂ + 2 HF", "eV": {"r²SCAN+rVV10": 1.55, "HSE06-D3(BJ)": 1.3, "rev-vdW-DF2": 1.01, "RPBE": 0.19, "ωB97M-V": 1.47}, "agreement": "The 4 methods with dispersion agree on the sign, and span 0.54 eV, or 35% of r²SCAN+rVV10's value. RPBE, without dispersion, has the same sign as r²SCAN+rVV10."}], "states": {"about": "All of these are r²SCAN+rVV10's, unless a key names another method. An atom's number is its place in the cell, and a bonded neighbour is any atom within about 1.3 times the sum of the covalent radii. A slab's gap and edges are those of the whole thin slab at its k-points, surface states and underside included, so they aren't the material's own. Where a molecule has no bound empty level, its LUMO is a state of its box. The dipole is the whole cell's, and is positive where its positive end is on top. Numbers differ from state to state. Positions are those of the reacting atom, its ligands and their bonded neighbours, or of the atoms around a vacancy, with the vacuum along +z.", "each": [{"state": "the starting surface", "formula": "Sn₃₀F₁₂₀", "bonded_neighbours_Å": {"Sn13": "F79 1.87, F80 1.89, F78 2.03, F83 2.03, F117 2.03, F92 2.03"}, "bonds_that_tie_it_to_the_surface_Å": {"Sn13": [2.03, 2.03, 2.03, 2.03]}, "bader_charges_e": {"Sn13": 2.87}, "gap_eV": {"r²SCAN+rVV10": 4.47, "HSE06-D3(BJ)": 5.94}, "band_edges_from_the_vacuum_eV": {"r²SCAN+rVV10": {"highest_filled": -11.32, "lowest_empty": -6.85}, "HSE06-D3(BJ)": {"highest_filled": -12.55, "lowest_empty": -6.61}}, "dipole_e_Å": 0.0, "positions_Å": "Sn13 6.42 0.00 15.54; F78 7.06 1.93 15.56; F79 6.42 0.00 17.41; F80 6.42 0.00 13.65; F83 8.35 -0.64 15.56; F92 5.78 -1.93 15.56; F117 4.49 0.64 15.56"}, {"state": "the surface with 1 HCOO on its Sn atom and 1 F fewer", "formula": "Sn₃₀CHO₂F₁₁₉", "other_starts_relaxed_by_dft_lie_higher_by_eV": [0.0, 0.06, 0.06], "bonded_neighbours_Å": {"Sn13": "F80 1.89, F83 2.06, F92 2.06, F79 2.07, F78 2.08, O152 2.05, O150 2.39, C151 2.57"}, "bonds_that_tie_it_to_the_surface_Å": {"Sn13": [2.06, 2.06, 2.07, 2.08]}, "ligands'_bonds_to_metal_atoms_Å": ["HCOO: O150–Sn13 2.39, C151–Sn13 2.57, O152–Sn13 2.05"], "rise_from_its_starting_place_Å": 0.08, "bader_charges_e": {"Sn13": 2.77, "O150": -1.22, "O152": -1.16, "sum over the ligands": -0.54}, "gap_eV": {"r²SCAN+rVV10": 3.37, "HSE06-D3(BJ)": 4.55}, "dipole_e_Å": 0.55}, {"state": "the surface with 2 HCOO on its Sn atom and 2 F fewer", "formula": "Sn₃₀C₂H₂O₄F₁₁₈", "other_starts_relaxed_by_dft_lie_higher_by_eV": [0.04, 0.06, 0.11, 0.12, 0.18, 0.29], "bonded_neighbours_Å": {"Sn13": "F79 1.90, F69 2.05, F82 2.06, F77 2.15, F91 2.19, O155 2.09, O149 2.15"}, "bonds_that_tie_it_to_the_surface_Å": {"Sn13": [2.05, 2.06, 2.15, 2.19]}, "ligands'_bonds_to_metal_atoms_Å": ["HCOO: O149–Sn13 2.15, O151–Sn4 2.03", "HCOO: O153–Sn22 2.06, O155–Sn13 2.09"], "rise_from_its_starting_place_Å": 0.51, "bader_charges_e": {"Sn13": 2.78, "O149": -1.24, "O151": -1.22, "O153": -1.24, "O155": -1.18, "sum over the ligands": -1.12}, "gap_eV": {"r²SCAN+rVV10": 3.96, "HSE06-D3(BJ)": 5.17}, "band_edges_from_the_vacuum_eV": {"r²SCAN+rVV10": {"highest_filled": -9.7, "lowest_empty": -5.73}, "HSE06-D3(BJ)": {"highest_filled": -10.64, "lowest_empty": -5.47}}, "dipole_e_Å": 1.0, "positions_Å": "Sn4 10.28 -1.38 15.29; Sn13 6.86 0.19 16.05; Sn22 2.37 1.41 15.58; F69 8.37 1.57 16.08; F77 6.13 2.21 16.15; F79 6.33 0.33 14.23; F82 8.37 -0.90 15.17; F91 5.99 -1.81 15.84; O149 8.01 -0.50 17.73; C150 9.14 -0.90 18.05; O151 10.12 -1.25 17.31; H152 9.36 -0.97 19.12; O153 4.13 0.51 16.16; C154 4.41 0.32 17.38; O155 5.60 0.09 17.71; H156 3.64 0.36 18.16"}, {"state": "HCOOH", "formula": "CH₂O₂", "bonded_neighbours_Å": {"H1": "O2 0.97"}, "bader_charges_e": {"H1": 0.59, "O4": -1.21}}, {"state": "HF", "formula": "HF", "bonded_neighbours_Å": {"H1": "F2 0.92"}, "bader_charges_e": {"H1": 0.72, "F2": -0.72}}, {"state": "the surface without its Sn atom and 4 F", "formula": "Sn₂₉F₁₁₆", "other_starts_relaxed_by_dft_lie_higher_by_eV": [0.0, 0.07, 0.16], "bonded_neighbours_Å": {"F82": "Sn4 1.90", "F78": "Sn21 1.90", "F77": "Sn10 1.86", "F79": "Sn20 1.90", "Sn21": "F113 1.88, F78 1.90, F114 1.92, F123 2.08, F112 2.10, F143 2.13", "Sn15": "F92 1.86, F93 1.88, F102 2.00, F124 2.01, F91 2.04", "Sn10": "F77 1.86, F70 1.88, F67 2.00, F68 2.01, F69 2.04", "Sn20": "F105 1.89, F79 1.90, F111 2.02, F75 2.03, F99 2.04, F110 2.04"}, "gap_eV": {"r²SCAN+rVV10": 3.42, "HSE06-D3(BJ)": 4.88}, "dipole_e_Å": 0.05, "positions_Å": "Sn10 7.72 16.62 15.20; Sn15 5.11 9.08 15.18; Sn20 5.14 15.41 11.73; Sn21 2.71 14.12 15.61; F77 7.22 15.30 16.40; F78 4.50 13.52 15.63; F79 5.30 15.49 13.62; F82 8.34 12.18 15.63"}, {"state": "SnF₂(HCOO)₂", "formula": "SnC₂H₂O₄F₂", "bonded_neighbours_Å": {"Sn1": "F2 1.90, F3 1.90, O8 2.13, O6 2.13, O10 2.21, O4 2.21, C9 2.51, C5 2.51"}, "bader_charges_e": {"Sn1": 2.62, "F2": -0.71, "F3": -0.71, "O4": -1.21, "O6": -1.2, "O8": -1.2, "O10": -1.2}, "homo_lumo_gap_eV": {"r²SCAN+rVV10": 6.1, "HSE06-D3(BJ)": 7.31}, "positions_Å": "Sn1 8.06 7.59 9.03; F2 6.46 6.56 9.08; F3 9.37 6.21 9.03; O4 6.95 9.37 8.34; C5 7.39 9.14 7.18; O6 8.15 8.14 6.98; H7 7.12 9.79 6.35; O8 8.11 8.21 11.07; C9 9.08 9.00 10.84; O10 9.55 9.08 9.67; H11 9.50 9.59 11.65"}, {"state": "SnF₄", "formula": "SnF₄", "bonded_neighbours_Å": {"Sn1": "F5 1.88, F4 1.88, F2 1.88, F3 1.88"}, "bader_charges_e": {"Sn1": 2.72, "F5": -0.68}}]}, "run_times": ["r²SCAN+rVV10 relaxation in our DFT code, with the learned potential PET-MAD choosing the steps, 21 runs (145 to 156 atoms): 55 to 269 s each on 16 vCPUs (AMD EPYC, Intel Xeon).", "r²SCAN+rVV10 single point in our DFT code, with a search for lower electronic states, 21 runs (145 to 156 atoms): 74 to 669 s each on 16 vCPUs (AMD EPYC, AMD EPYC 9755, Intel Xeon).", "search for low forms with the learned potential PET-MAD and D3(BJ), 7 runs (145 to 156 atoms): 1,946 to 8,498 s each on 16 vCPUs (AMD EPYC, Intel Xeon).", "search for low forms with the learned potential PET-MAD and D3(BJ) (150 atoms): 3,029 s on 32 vCPUs (AMD EPYC).", "rev-vdW-DF2 single point in our DFT code, with a search for lower electronic states, 5 runs (145 to 156 atoms): 54 to 285 s each on 16 vCPUs (AMD EPYC, AMD EPYC 9755, Intel Xeon).", "RPBE single point in our DFT code, with a search for lower electronic states, 5 runs (145 to 156 atoms): 41 to 233 s each on 16 vCPUs (AMD EPYC, Intel Xeon).", "HSE06-D3(BJ) single point in our DFT code, with a search for lower electronic states, 2 runs (145 to 150 atoms): 19 to 20 s each on one H200.", "ωB97M-V single point in our DFT code, with a search for lower electronic states, 2 runs (145 to 150 atoms): 34 to 40 s each on one H200.", "HSE06-D3(BJ) single point in our DFT code, with a search for lower electronic states, 2 runs (153 to 156 atoms): 20 to 21 s each on one H100.", "ωB97M-V single point in our DFT code, with a search for lower electronic states, 2 runs (153 to 156 atoms): 45 to 51 s each on one H100.", "search for a molecule's low forms with the learned potential OrbMol-v2, 4 runs (2 to 11 atoms): 11 to 26 s each on 8 vCPUs (AMD EPYC).", "r²SCAN+rVV10 relaxation of a molecule in our DFT code, with the learned potential OrbMol-v2 choosing the steps, 4 runs (2 to 11 atoms): 12 to 48 s each on 16 vCPUs (AMD EPYC, Intel Xeon).", "r²SCAN+rVV10 single point of a molecule in our DFT code, with a search for lower electronic states, 4 runs (2 to 11 atoms): 32 to 96 s each on 8 vCPUs (AMD EPYC).", "rev-vdW-DF2 single point of a molecule in our DFT code, with a search for lower electronic states, 4 runs (2 to 11 atoms): 18 to 38 s each on 8 vCPUs (AMD EPYC).", "RPBE single point of a molecule in our DFT code, with a search for lower electronic states, 4 runs (2 to 11 atoms): 9 to 48 s each on 8 vCPUs (AMD EPYC).", "HSE06-D3(BJ) single point of a molecule in our DFT code, with a search for lower electronic states, 2 runs (2 to 5 atoms): 19 to 28 s each on 8 vCPUs (AMD EPYC).", "ωB97M-V single point of a molecule in our DFT code, with a search for lower electronic states, 2 runs (2 to 5 atoms): 66 to 72 s each on 8 vCPUs (AMD EPYC).", "HSE06-D3(BJ) single point of a molecule in our DFT code, with a search for lower electronic states (11 atoms): 70 s on 16 vCPUs (Intel Xeon).", "ωB97M-V single point of a molecule in our DFT code, with a search for lower electronic states (11 atoms): 84 s on 16 vCPUs (AMD EPYC).", "HSE06-D3(BJ) single point of a molecule in our DFT code, with a search for lower electronic states (5 atoms): 10 s on one H200.", "ωB97M-V single point of a molecule in our DFT code, with a search for lower electronic states (5 atoms): 13 s on one H200.", "HSE06-D3(BJ) single point in our DFT code, with a search for lower electronic states (145 atoms): 587 s on 16 vCPUs (Intel Xeon 6975P-C).", "ωB97M-V single point in our DFT code, with a search for lower electronic states (145 atoms): 1,337 s on 16 vCPUs (AMD EPYC).", "r²SCAN+rVV10 single point of the bulk crystal in our DFT code, with a search for lower electronic states (5 atoms): 7 s on 16 vCPUs (AMD EPYC).", "rev-vdW-DF2 single point of the bulk crystal in our DFT code, with a search for lower electronic states (5 atoms): 5 s on 16 vCPUs (AMD EPYC).", "RPBE single point of the bulk crystal in our DFT code, with a search for lower electronic states (5 atoms): 6 s on 16 vCPUs (AMD EPYC).", "HSE06-D3(BJ) single point of the bulk crystal in our DFT code, with a search for lower electronic states (5 atoms): 16 s on one H200.", "ωB97M-V single point of the bulk crystal in our DFT code, with a search for lower electronic states (5 atoms): 18 s on one H100."]}